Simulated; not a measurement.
{"formula": "Cs2Hg3I8·H2O", "space_group": "Cm", "property": "surface energy and band edges", "of": {"face": "(1 1 -2)", "terminations": ["I, with half a plane of I at 0.39 Å, I at 1.11 Å, H at 1.20 Å, Hg (out of HgI) at 1.83 Å and I at 1.99 Å beneath it as cut", "I (out of HgI), with I at 0.74 Å, half a plane of I at 1.43 Å and CsHg at 2.16 Å beneath it as cut"]}, "method": {"name": "r²SCAN+rVV10 on a slab", "program": "dft"}, "notes": ["The cut isn't flat, but goes round some atoms.", "The cut breaks 8.2 Cs–I (3.93 to 4.16 Å) and 0.6 Hg–I (2.87 Å) bonds per nm², for the two new faces together.", "The slab's two sides differ, so its energy and stress are their means, and any pair of numbers is in the order of the terminations.", "The slab is bare and stoichiometric. A learned potential (PET-OMat) chose its cut.", "The values leave out spin–orbit coupling.", "The remaining notes are on the crystal's structure and ground state.", "The gap of a halide in r²SCAN+rVV10 is typically 25 to 35% too narrow, by our tests.", "With spin–orbit coupling a gap in r²SCAN+rVV10 is usually too narrow, so it needn't be nearer the real one than the gap without."], "caution": "Some of these results are doubtful; see the notes after them.", "structure": {"cell": {"a": 7.401, "b": 21.71, "c": 7.627, "beta": 107.65}, "sites": [["Cs", "4b", 0, 0.1235, 0], ["Hg", "2a", 0.2378, 0, 0.5642], ["Hg", "4b", 0.3556, 0.1955, 0.6394], ["O", "2a", 0.8173, 0, 0.8069], ["H", "2a", 0.6923, 0, 0.8232], ["H", "2a", 0.7929, 0, 0.6747], ["I", "2a", 0.3709, 0, 0.9392], ["I", "2a", 0.8806, 0, 0.3261], ["I", "4b", 0.0091, 0.3045, 1.0119], ["I", "4b", 0.4544, 0.0976, 0.444], ["I", "4b", 0.4495, 0.3103, 0.4946]], "relaxed_in": "r²SCAN+rVV10", "starting_structure": "a measured one from the Crystallography Open Database", "slab": {"atoms": 80, "thickness_A": 18.3, "surface_cell": {"a": 11.47, "b": 14.45, "gamma": 73.8}}}, "values": {"mean_surface_energy_J_per_m2": null, "ionisation_energy_eV": null, "electron_affinity_eV": null}, "ground_state": {"method": "r²SCAN+rVV10", "program": "dft", "energy_above_hull_meV_per_atom": 0, "magnetic_order": "none"}, "notes_on_the_results": {"notes": ["As cut, the slab has an electric field inside, from a polar cut or from charge that passes between its sides, and it wasn't relaxed. Another termination of this face needn't have one. Such a field tilts a slab's levels, and makes its energy depend on its thickness. So its figures are unreliable, and none is given as a value."], "on_the_method": {"known_error": "None applies, since it gives no value."}}, "run_times": {"this_property": ["The learned potential PET-OMat, first guess at the structure, which DFT may not use (16 atoms): 8 s on 4 vCPUs (AMD EPYC).", "The learned potential PET-OMat, screening and relaxations of candidate slabs, 5 runs (at most 128 atoms): from 85 s (1 face) to 6.7 min (14 faces) on 16 vCPUs, summing to 15 min.", "r²SCAN+rVV10 single point, 19 runs: from 23 s (32 atoms, 16 k-points) to 16 min (96 atoms, 20 k-points, cell with vacuum) on 16 vCPUs (Intel Xeon), summing to 74 min.", "r²SCAN+rVV10 single point, 7 runs (16 atoms): from 30 s (24 k-points) to 83 s (28 k-points) on 4 vCPUs (Intel Xeon), summing to 6.9 min.", "r²SCAN+rVV10 relaxation in a fixed cell, 2 runs (9 k-points, cell with vacuum): 28 s (16 atoms, 8 steps) and 60 s (32 atoms, 7 steps) on 16 vCPUs (Intel Xeon).", "r²SCAN+rVV10 single point with band energies (32 atoms, 9 k-points, bands at 20 k-points, cell with vacuum): 78 s on 16 vCPUs (Intel Xeon).", "r²SCAN+rVV10 single point with band energies, 2 runs (16 atoms, bands at 1 k-point): 21 s (15 k-points) and 52 s (20 k-points) on 4 vCPUs (Intel Xeon).", "HSE06 single point with band energies (16 atoms, 20 k-points, bands at 2 k-points): 46 s on 32 vCPUs (Intel Xeon).", "HSE06 single point (16 atoms, 4 k-points, cell with vacuum): 34 s on 16 vCPUs (Intel Xeon).", "Together these used 26 vCPU-hours.", "These runs were for 9 cuts of its faces together."]}}